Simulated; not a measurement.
{"formula": "In2Se2S", "space_group": "I4_1md", "property": "point defect", "of": {"defect": "Sn on In's site"}, "method": {"name": "r²SCAN+rVV10 supercell at one k-point, searched from several starting structures in PBEsol, corrected for its size, and set against HSE06's band edges", "program": "VASP 6.6.1, with our DFT code for the band edges and the permittivity, and pydefect 0.10.1 for the correction", "known_error": "Twenty donors' levels were 0.15 eV from measured ones on average, but the seven deeper than 0.1 eV were 0.4 off and the worst 1.4; formation energies were 0.5 eV off for Schottky and Frenkel pairs, nearly all in halides, and a like calculation of neutral oxygen vacancies was 0.8 eV off."}, "notes": ["Charges from +1 to −1 were calculated, in a supercell of 50 atoms whose images lie 12.0 Å apart. There, at one mean-value k-point, away from Γ, VASP relaxed twelve defect structures with PBEsol, and then, with r²SCAN+rVV10, the best at each charge that the defect held. A relaxation stops, often at its first step in the second functional, once it is predicted to gain under 4 meV more in the first or 8 meV in the second, and that gain is counted. One that runs out of steps may have up to 50 meV left. The size correction (after Kumagai and Oba) uses a static permittivity of 7.1 to 8.3 by axis.", "Only the nearest neighbours are listed, so longer bonds may be left out.", "The remaining notes are on the crystal's structure and ground state.", "The gap in r²SCAN+rVV10 is typically 20 to 30% too narrow, by our tests."], "caution": "Some of these results are doubtful; see the notes after them.", "structure": {"cell": {"a": 7.421, "c": 11.952}, "sites": [["In", "8b", 0, 0.2388, 0], ["Se", "8b", 0, 0.24, 0.2171], ["S", "4a", 0, 0, 0.6297]], "relaxed_in": "r²SCAN+rVV10", "starting_structure": "a calculated one from the Alexandria database"}, "values": {"host_band_gap_eV": 2.35, "stable_charges": null, "transition_levels": [{"charges": "+1/0", "above_valence_band_eV": null, "below_conduction_band_eV": null}, {"charges": "0/-1", "above_valence_band_eV": null, "below_conduction_band_eV": null}], "formation_energy_with_fermi_level_at_valence_band_top_eV": {"+1": -0.73, "0": null, "-1": 2.07}, "formation_energy_with_fermi_level_in_mid_gap_eV": null, "growth_for_these_energies": {"favours_the_defect": "most", "chemical_potentials_from_elements_at_0_K_eV": {"Sn": -0.58, "In": -1.12}, "in_equilibrium_with": ["the phases into which the crystal would decompose, in its place", "solid In₂Se₃ (structure by analogy)", "solid SnSe₂ from the Materials Project", "solid SnSe from the Materials Project"]}, "unpaired_electrons": {"+1": 0, "0": 1, "-1": 0}}, "ground_state": {"method": "r²SCAN+rVV10", "program": "our DFT code", "energy_above_hull_meV_per_atom": 86, "magnetic_order": "none"}, "notes_on_the_results": {"notes": ["Aligned by the mean electrostatic potential, HSE06's valence-band top lies 0.29 eV below r²SCAN+rVV10's, and its conduction-band bottom 0.24 eV above r²SCAN+rVV10's, whose gap is 1.83 eV with the supercell's settings. Unless it is said below, a deep level stays put while those edges move, so its depth changes by that edge's shift.", "At a charge of +1, it has 1 S at 2.36 Å and 3 Se at 2.54 to 2.59 Å, where In had 1 S at 2.41 Å and 3 Se at 2.60 to 2.65 Å. At a charge of −1, it has 3 Se at 2.74 Å, where In had 1 S at 2.41 Å and 3 Se at 2.60 to 2.65 Å (of which 1 S is now 3.78 Å away), and lies 0.3 Å off the site, and one S atom has moved 1.6 Å away from the defect's site. At a charge of 0 the defect has the localised electron. 30% of its orbital is on one Sn, with 22% on one S and 34% in all on two Se nearby. The Sn's bond to S, of 2.36 Å, lengthens by 0.18 Å, and its 3 bonds to Se, of 2.54 to 2.59 Å, lengthen by between 0.12 and 0.22 Å. At one S, the angle between its two bonds closes from 110° to 102°.", "These energies put the crystal 86 meV per atom above its competing phases of other formulas, so it is taken as level with them, which narrows the chemical potentials' range or fixes them.", "The following capture's numbers are only for information, and aren't settled, since the energy of one of its two charges isn't. At a charge of 0 the defect can capture a hole from the valence-band top, which frees 1.35 eV. The atoms then move, by 7.9 amu^½ Å in mass-weighted distance, and give 0.93 eV to phonons, so the emission peaks at 0.43 eV. Of that relaxation, 0.12 eV is the correction for the cell's size, mostly for the ions' polarisation beyond it. The motion and its forces are only those within the cell. By the forces that set off that motion, the phonons' mean energy is 19 meV, and so the Huang–Rhys factor is 48. That makes the band 0.31 eV wide at half its height in the cold, and 0.53 eV at 300 K. The two states' parabolas cross 0.05 eV up, which is the classical barrier to capture without light. Any error in HSE06's gap passes into these energies.", "At a charge of 0 the electron is loosely trapped. In our tests such ones came out up to 1.1 eV deeper than in HSE06, so that charge's energy and levels aren't settled. That charge may be the lowest in mid-gap, so the energy there isn't settled.", "These numbers aren't settled, and are only for information. The charges that came out stable are +1, 0 and −1. With the Fermi level at the valence-band top, the formation energy came out at 0.62 eV at a charge of 0. A localised carrier's energy is from an orbital of the distorted cell without it, and moves with its band edge from r²SCAN to HSE06. Counted from the valence-band top, the runs put the level (+1/0) at 1.35 eV and the level (0/−1) at 1.44 eV. In mid-gap the formation energy came out at 0.44 eV.", "With the Fermi level less than 0.73 eV above the valence-band top, or less than 0.29 eV below the conduction-band bottom, its energy is below zero, so it would form until it had pushed the Fermi level back. No growth is in equilibrium with so unstable a crystal. Its own atoms' chemical potentials are on average 0.09 eV higher than those that are used, and one element's may be many times that, which would shift the formation energies, but not the levels."]}, "run_times": {"this_property": ["Our DFT code, r²SCAN single point, 2 runs (10 atoms): 5 s (3×3×3 k-mesh) and 13 s (5×5×5 k-mesh) on 4 vCPUs (Intel Xeon).", "Our DFT code, r²SCAN single point with band energies, 4 runs (10 atoms): from 9 s (3×3×3 k-mesh, bands at 8 k-points) to 32 s (3×3×3 k-mesh, bands at 42 k-points) on 4 vCPUs (Intel Xeon), summing to 72 s.", "Our DFT code, HSE06 single point with band energies (10 atoms, 3×3×3 k-mesh, bands at 2 k-points): 61 s on 16 vCPUs (AMD EPYC).", "Our DFT code, r²SCAN DFPT Γ-point phonons, permittivity and Born charges with their ground state (10 atoms, 75 k-points, further k-points of its own for the field's response): 85 s on 4 vCPUs (AMD EPYC 9R45).", "pydefect, finite-size charge corrections, 17 runs: 2 to 3 s each on 4 vCPUs, summing to 45 s.", "Its runs, timed or not, include those on the perfect crystal, and any on an element, but not those behind its hull of competing phases."]}}